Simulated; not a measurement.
{"formula": "Cu15Nb2V3S20", "space_group": "P-42m", "property": "relaxed structure and formation energy", "method": {"name": "r²SCAN", "program": "dft", "known_error": "On compounds other than oxides and halides in our tests, it missed measured formation enthalpies by 0.06 eV per atom and volumes by 1.6% on average. Its competing phases and elements may have used any of our builds. Put on one zero, their energies agreed within 0.13 meV per atom in nine of ten, but about one magnetic run in fifty ended in another state."}, "notes": ["A learned potential took the relaxation's first steps, and DFT finished it. No distortion of lower symmetry was looked for, except any that an order of spins or orbitals brings, so the crystal may be unstable against one.", "The hull is built from a list of measured and predicted phases of these elements, in the same method. Most of those were relaxed by a learned potential and then loosely by DFT, which in a few left the potential's cell as it was.", "In our tests the cohesive energies of 22 transition metals missed by 0.4 eV per atom on average, and a compound carries its elements' errors in proportion.", "A label such as Cu1 counts that element's sites, in the structure's order.", "The formation energy is relative to fcc Cu, bcc Nb, bcc V and orthorhombic S₈.", "Our list of phases has no other structure of this formula, so none was compared.", "The relaxed crystal is itself among the listed phases, one from the Materials Project.", "r²SCAN puts Cu's and Ag's filled d levels too high, so such a compound's gap is typically 0.6 to 1.1 eV too narrow, and can close."], "caution": "Some of these results are doubtful; see the notes after them.", "values": {"formation_energy_eV_per_atom": -0.715, "energy_above_hull_meV_per_atom": 1, "cohesive_energy_eV_per_atom": 4.33, "band_gap_eV": 1.21, "density_g_per_cm3": 4.03, "volume_Å3_per_atom": 19.91, "magnetic_order": "none", "dimensions_of_bonding": 3, "is_polar": false, "nearest_neighbours_Å": {"V–S": 2.2, "Cu–S": 2.29, "Nb–S": 2.31}, "neighbours": {"Cu1 and Cu5": "4 S at 2.34 to 2.35 Å and 2 Nb at 2.71 to 2.75 Å [CuS₄ tetrahedron]", "Cu2, Cu4 and Cu6": "4 S at 2.29 to 2.30 Å and 2 V at 2.68 to 2.71 Å [CuS₄ tetrahedron, angles 103 to 113°]", "Cu3": "4 S (2 at 2.29 and 2 at 2.35 Å), 1 V at 2.67 Å and 1 Nb at 2.76 Å [CuS₄ tetrahedron, angles 104 to 112°]", "Nb": "4 S at 2.31 Å and 6 Cu (4 at 2.71, 1 at 2.75 and 1 at 2.76 Å) [NbS₄ tetrahedron]", "V1 and V2": "4 S at 2.20 Å and 6 Cu at 2.67 to 2.71 Å [VS₄ tetrahedron]", "S1, S2 and S3": "1 V at 2.20 Å and 3 Cu at 2.29 to 2.30 Å", "S4 and S5": "1 Nb at 2.31 Å and 3 Cu at 2.34 to 2.35 Å"}, "shortest_distances_of_other_pairs_Å": {"Cu–Cu": 3.81}, "lowest_mixture_of_other_formulas": [{"formula": "Cu3VS4", "space_group": "P-43m", "share_of_atoms": 0.6, "formation_energy_eV_per_atom": -0.718, "structure_is_from": "the Materials Project"}, {"formula": "Cu3NbS4", "space_group": "P-43m", "share_of_atoms": 0.4, "formation_energy_eV_per_atom": -0.715, "structure_is_from": "the Materials Project"}], "energy_above_that_mixture_meV_per_atom": 1}, "structure": {"cell": {"a": 5.422, "c": 27.085}, "sites": [["Cu", "1a", 0, 0, 0], ["Cu", "2f", 0.5, 0, 0.5], ["Cu", "2g", 0, 0, 0.2034], ["Cu", "2g", 0, 0, 0.4011], ["Cu", "4m", 0, 0.5, 0.1015], ["Cu", "4m", 0, 0.5, 0.302], ["Nb", "2g", 0, 0, 0.1016], ["V", "1c", 0, 0, 0.5], ["V", "2g", 0, 0, 0.3021], ["S", "4n", 0.2351, 0.2351, 0.2553], ["S", "4n", 0.2353, 0.2353, 0.4533], ["S", "4n", 0.2353, 0.2353, 0.6512], ["S", "4n", 0.245, 0.245, 0.0519], ["S", "4n", 0.2454, 0.2454, 0.8489]], "relaxed_in": "r²SCAN", "before_relaxation": {"source": "a calculated one from the Materials Project", "space_group": "P-42m", "cell": {"a": 5.454, "c": 27.262}, "sites": [["Cu", "1a", 0, 0, 0], ["Cu", "2f", 0.5, 0, 0.5], ["Cu", "2g", 0, 0, 0.2012], ["Cu", "2g", 0, 0, 0.4], ["Cu", "4m", 0, 0.5, 0.1], ["Cu", "4m", 0, 0.5, 0.3], ["Nb", "2g", 0, 0, 0.1002], ["V", "1c", 0, 0, 0.5], ["V", "2g", 0, 0, 0.3002], ["S", "4n", 0.2349, 0.2349, 0.2532], ["S", "4n", 0.2347, 0.2347, 0.4531], ["S", "4n", 0.2348, 0.2348, 0.653], ["S", "4n", 0.2467, 0.2467, 0.0507], ["S", "4n", 0.2467, 0.2467, 0.8505]]}}, "notes_on_the_results": {"notes": ["Through their 4 S, Cu1 and Cu5 each share edges with 2 Nb, and corners with 8 Cu (Cu–S–Cu 110 to 111°). Through their 4 S, Cu2, Cu4 and Cu6 each share edges with 2 V, and corners with 8 Cu (Cu–S–Cu 112 to 113°). Through its 4 S, Cu3 shares edges with 1 Nb and 1 V, and corners with 8 Cu (Cu–S–Cu 111 to 112°). Through its 4 S, Nb shares edges with 6 Cu. Through its 4 S, each V shares edges with 6 Cu.", "No moments survive from a start with parallel spins.", "Whether the band gap is direct is left open, since the calculated cell is nearly 5 copies of a smaller one, whose bands it folds together."]}, "run_times": {"relaxation_and_ground_state": ["The learned potential PET-OMat, first guess at the structure, which DFT may not use (40 atoms): 14 s on 4 vCPUs (AMD EPYC).", "r²SCAN single point, 2 runs (40 atoms): 13 s (50 k-points) and 14 s (25 k-points, spin-polarised) on 16 vCPUs (AMD EPYC).", "r²SCAN relaxation (40 atoms, 25 k-points, 5 steps): 32 s on 16 vCPUs (Intel Xeon).", "r²SCAN single point with band energies, 2 runs (40 atoms, 25 k-points): 16 s (bands at 25 k-points) and 44 s (bands at 20 k-points) on 16 vCPUs.", "Together these used 33 vCPU-minutes."]}}